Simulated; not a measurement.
{"material": "NiSb on GaN(10-10)", "family": "contacts to nitride semiconductors", "design": {"semiconductor": "GaN", "face": "(10-10)", "contact": "NiSb"}, "name": "NiSb on GaN(10-10)", "semiconductor": "GaN", "semiconductor_face": "(10-10)", "contact": "NiSb", "contact_structure": "NiAs type", "contact_space_group": "P6_3/mmc", "spin": "none, so any magnetic order is left out", "terminating_element": null, "segregated_element": null, "method": "Periodic cells of alternating semiconductor and contact, each with two interfaces and its own orientation of the contact, which takes the strain. The learned potential PET-MAD chose each cell's endings and arrangement. Our DFT code then relaxed all but the semiconductor's middle in r²SCAN (PAW, 480 eV). A barrier joins r²SCAN's Fermi level to the bulk's HSE06 band edges through the electrostatic potential in that middle, with spin–orbit coupling in the valence edge. It and the interface energy are means of the cell's two interfaces. The interface energy is against the bulk semiconductor and the strained contact, whose strain energy is the learned potential's, at the chemical potentials given, which are in the middle of any range that is left free, and against the pure element for any added atoms. That with no reservoir has each cell at the potentials that favour it least, of those that the two crystals allow. A relaxation has settled once its forces are under 0.12 eV/Å and the next step promises under 0.03 eV, or once they are under 0.35 eV/Å and two steps have gained under 0.03 eV.", "check_against_measurements": {"summary": "This method failed its comparison with measurements on such contacts. Against published electron barriers of 13 contacts on GaN and AlN, it was 1.16 eV off (root mean square), though studies of n-type and p-type layers differ by more than that among themselves. Within one study, the difference between two contacts was 1.00 eV off, which is worse than the 0.42 eV of predicting none. AlGaN₂, BN, most compounds and interface energies are unchecked. That comparison came before the search was made to favour stoichiometric faces, and a rerun of most of its cases was still worse than predicting none. The calculated gaps of GaN and AlN are 3.15 and 5.61 eV, against a measured 3.43 (Liu et al., MRS Proceedings) and 6.02 (Physical Review B 82, 075208, 2010). So these values are this method's, and aren't known to be a real contact's.", "properties": {}}, "notes": ["with one cell, the barrier is that of the arrangement found, and another search could give a different one", "every interface is clean and at 0 K; the search lets the outer 3 to 4 Å of each crystal mix, which for a reactive metal can take up most or all of the contact, as that may be only 11 Å thick", "the search is short and can miss the lowest arrangement, and the barriers have no image lowering or band bending", "the k-mesh is shifted to leave out the zone's centre, so states at a band's very edge aren't sampled; a negative barrier means that the Fermi level lies in the band, and its size is rough", "VASP supplied the band edges' small steps from the k-mesh to the true extrema, and the spin–orbit shift", "in choosing the cells, any more or less N than a stoichiometric face has was priced at whichever end of the semiconductor's range of chemical potentials favours it least"], "electron_barrier_eV": 0.98, "hole_barrier_eV": 2.17, "hse06_band_gap_eV": 3.15, "interface_energy_J_per_m2": 1.72, "interface_energy_with_no_reservoir_J_per_m2": 1.81, "values_are": "means over the cells", "cells_without_a_result": 0, "barrier_standard_error_eV": 0.27, "barrier_standard_error_is": "from the 0.27 eV by which such a contact's cells usually scatter", "chemical_potentials_against_the_elements_eV": {"Ga": -0.65, "N": -0.65, "Ni": -0.25, "Sb": -0.25}, "cells": [{"contact_face": "(0001)", "contact_strains_percent": [5.7, -6.3], "area_angstrom2": 66.2, "formula": "Ga64N64Ni33Sb30", "electron_barrier_eV": 0.98, "hole_barrier_eV": 2.17, "interface_energy_J_per_m2": 1.72, "k_mesh": [4, 4, 1], "largest_force_eV_per_angstrom": 0.082, "relaxation_settled": true, "thickest_mixed_layer_angstrom": 0.0, "contact_atoms": 63, "contact_atoms_over_3.6_angstrom_from_the_semiconductors": 45, "structure_from_the_learned_potential": {"lattice_angstrom": [[-6.377, 0.0, 0.0], [-3.188, -10.388, 0.0], [0.161, -3.634, 38.913]], "species": ["Ni", "Ni", "Ni", "Ni", "Ni", "Sb", "Sb", "Sb", "Sb", "Sb", "Ni", "Ni", "Ni", "Ni", "N", "N", "N", "Ga", "Ga", "N", "Ga", "Ga", "N", "Ga", "Ga", "N", "Ga", "Ga", "N", "N", "N", "Ga", "N", "Ga", "N", "N", "Ga", "Ga", "N", "N", "Ga", "N", "Ga", "N", "Ga", "Ga", "Ga", "N", "Ga", "N", "Ga", "N", "Ga", "N", "Ga", "N", "Ga", "N", "Ga", "N", "Ga", "N", "Ga", "N", "Ga", "N", "Ga", "N", "Ga", "N", "Ga", "N", "Ga", "N", "Ga", "N", "Ga", "N", "Ga", "N", "Ga", "N", "Ga", "N", "Ga", "N", "Ga", "N", "Ga", "N", "Ga", "N", "Ga", "N", "Ga", "N", "Ga", "N", "Ga", "N", "Ga", "N", "Ga", "N", "Ga", "N", "Ga", "N", "Ga", "N", "Ga", "Ga", "N", "Ga", "N", "Ga", "N", "N", "Ga", "Ga", "N", "N", "Ga", "N", "Ga", "N", "N", "N", "Ga", "Ga", "N", "Ga", "Ga", "N", "Ga", "Ga", "N", "Ga", "Ga", "N", "N", "N", "Ni", "Ni", "Ni", "Ni", "Sb", "Sb", "Sb", "Sb", "Sb", "Ni", "Ni", "Ni", "Ni", "Ni", "Sb", "Sb", "Sb", "Sb", "Sb", "Ni", "Ni", "Ni", "Ni", "Ni", "Sb", "Sb", "Sb", "Sb", "Sb", "Ni", "Ni", "Ni", "Ni", "Ni", "Sb", "Sb", "Sb", "Sb", "Sb", "Ni", "Ni", "Ni", "Ni", "Ni", "Sb", "Sb", "Sb", "Sb", "Sb"], "cartesian_positions_angstrom": [[-4.869, -1.646, -14.37], [-8.057, -7.928, -14.37], [-4.838, -5.81, -14.329], [-1.597, -3.765, -14.298], [-4.835, -10.003, -14.327], [-2.678, -1.592, -13.131], [-5.888, -8.072, -13.102], [-9.037, -9.973, -12.94], [-2.598, -5.631, -12.86], [-5.776, -3.949, -12.74], [-4.794, -6.271, -11.922], [-4.865, -1.727, -11.93], [-8.075, -7.808, -11.911], [-1.63, -3.356, -11.764], [-1.586, -2.086, -10.162], [-4.78, -7.061, -10.113], [-7.972, -7.141, -10.115], [-4.796, -0.013, -10.096], [-7.956, -5.184, -10.087], [-4.789, -1.939, -10.029], [-1.588, -0.189, -9.969], [-4.773, -5.164, -9.881], [-6.353, -9.753, -9.277], [-6.359, -7.768, -9.277], [-3.207, -7.766, -9.261], [-3.22, -9.75, -9.237], [-3.194, -2.61, -9.198], [-6.372, -2.616, -9.185], [-3.16, -4.539, -9.12], [-6.39, -4.545, -9.112], [-6.374, -7.176, -7.384], [-3.194, -0.006, -7.348], [-3.192, -7.17, -7.378], [-6.377, -0.006, -7.338], [-3.183, -1.952, -7.356], [-6.384, -1.952, -7.347], [-3.178, -5.217, -7.294], [-6.384, -5.223, -7.291], [-7.971, -9.748, -6.457], [-4.788, -9.751, -6.452], [-7.97, -7.792, -6.456], [-4.781, -4.558, -6.419], [-4.784, -7.794, -6.448], [-1.593, -4.558, -6.406], [-4.782, -2.598, -6.434], [-1.595, -2.6, -6.427], [-1.594, -5.202, -4.573], [-7.971, -7.157, -4.611], [-4.782, -5.198, -4.58], [-4.783, -7.154, -4.608], [-7.97, -10.387, -4.592], [-4.783, -1.953, -4.603], [-4.783, -10.388, -4.592], [-1.595, -1.953, -4.598], [-3.188, -7.789, -3.682], [-3.188, -9.746, -3.682], [-6.377, -7.789, -3.682], [-6.377, -9.746, -3.682], [-6.377, -2.595, -3.682], [-6.377, -4.552, -3.682], [-3.188, -2.595, -3.682], [-3.188, -4.552, -3.682], [-6.377, -5.192, -1.841], [-6.377, -7.148, -1.841], [-3.188, -5.192, -1.841], [-3.188, -7.148, -1.841], [-6.377, -10.386, -1.841], [-3.188, -1.955, -1.841], [-3.188, -10.386, -1.841], [-6.377, -1.955, -1.841], [-7.971, -7.789, -0.92], [-7.971, -9.746, -0.92], [-4.783, -7.789, -0.92], [-4.783, -9.746, -0.92], [-4.783, -2.595, -0.92], [-4.783, -4.552, -0.92], [-1.594, -2.595, -0.92], [-1.594, -4.552, -0.92], [-4.783, -5.192, 0.92], [-4.783, -7.148, 0.92], [-1.594, -5.192, 0.92], [-7.971, -7.148, 0.92], [-4.783, -10.386, 0.92], [-1.594, -1.955, 0.92], [-7.971, -10.386, 0.92], [-4.783, -1.955, 0.92], [-6.377, -7.789, 1.841], [-6.377, -9.746, 1.841], [-3.188, -7.789, 1.841], [-3.188, -9.746, 1.841], [-3.188, -2.595, 1.841], [-3.188, -4.552, 1.841], [-6.377, -2.595, 1.841], [-6.377, -4.552, 1.841], [-3.188, -5.192, 3.682], [-3.188, -7.148, 3.682], [-6.377, -5.192, 3.682], [-6.377, -7.148, 3.682], [-3.188, -10.386, 3.682], [-6.377, -1.955, 3.682], [-6.377, -10.386, 3.682], [-3.188, -1.955, 3.682], [-4.783, -7.788, 4.593], [-4.784, -9.742, 4.602], [-7.97, -7.788, 4.593], [-7.971, -9.742, 4.597], [-1.594, -2.599, 4.58], [-1.594, -4.555, 4.608], [-4.782, -2.602, 4.574], [-4.783, -4.558, 4.611], [-4.781, 0.003, 6.427], [-1.595, 0.005, 6.434], [-4.784, -1.954, 6.405], [-7.969, -5.191, 6.448], [-1.595, -1.953, 6.419], [-4.783, -5.189, 6.456], [-7.966, -7.147, 6.452], [-4.783, -7.145, 6.457], [-6.369, -2.616, 7.292], [-3.198, -2.611, 7.294], [-3.182, -9.734, 7.346], [-6.383, -9.734, 7.356], [-3.187, -7.788, 7.34], [-3.185, -4.564, 7.378], [-6.372, -7.788, 7.35], [-6.379, -4.57, 7.384], [-6.365, -1.934, 9.112], [-3.219, -1.929, 9.119], [-6.381, -0.006, 9.184], [-3.182, 0.0, 9.198], [-3.158, -7.14, 9.238], [-3.168, -5.157, 9.261], [-6.394, -5.159, 9.276], [-6.402, -7.142, 9.277], [-1.606, -2.554, 9.877], [-7.978, -7.965, 9.977], [-4.776, -9.715, 10.028], [-4.798, -2.572, 10.087], [-4.771, -7.788, 10.097], [-1.595, -4.45, 10.113], [-4.782, -4.53, 10.116], [-7.979, -9.864, 10.164], [-4.739, -0.745, 11.763], [-4.671, -5.203, 11.91], [-4.691, -9.504, 11.928], [-1.572, -3.659, 11.92], [-0.59, -1.336, 12.746], [-3.771, -3.018, 12.85], [-3.705, -7.365, 12.937], [-6.858, -5.468, 13.098], [-6.878, -9.372, 13.132], [-7.908, -7.397, 14.33], [-4.771, -1.16, 14.296], [-1.531, -3.204, 14.327], [-4.692, -5.327, 14.369], [-4.685, -9.434, 14.367], [-5.676, -7.384, 15.626], [-2.483, -5.301, 15.611], [-5.682, -3.237, 15.57], [-2.503, -1.136, 15.549], [-8.87, -9.473, 15.62], [-4.704, -9.469, 16.897], [-7.89, -7.39, 16.904], [-4.695, -5.302, 16.896], [-1.501, -3.232, 16.872], [-4.682, -1.154, 16.873], [-3.713, -7.389, 18.191], [-6.903, -5.311, 18.168], [-3.713, -3.223, 18.159], [-0.525, -1.16, 18.153], [-6.903, -9.466, 18.178], [-4.692, -9.473, 19.463], [-7.879, -7.388, 19.468], [-4.698, -5.31, 19.456], [-1.512, -3.237, 19.441], [-4.707, -1.148, 19.452], [-5.682, -7.396, 20.757], [-2.491, -5.312, 20.74], [-5.682, -3.23, 20.722], [-2.493, -1.157, 20.734], [-8.872, -9.46, 20.755], [-4.704, -9.47, 22.037], [-7.9, -7.391, 22.041], [-4.69, -5.318, 22.016], [-1.503, -3.236, 22.007], [-4.695, -1.151, 22.017], [-3.706, -7.375, 23.362], [-6.902, -5.322, 23.293], [-3.718, -3.233, 23.284], [-0.537, -1.152, 23.3], [-6.9, -9.475, 23.339]]}, "structure_relaxed_in_r2scan": {"lattice_angstrom": [[-6.377, 0.0, 0.0], [-3.188, -10.388, 0.0], [0.159, -3.627, 38.993]], "species": ["Ni", "Ni", "Ni", "Ni", "Ni", "Sb", "Sb", "Sb", "Sb", "Sb", "Ni", "Ni", "Ni", "Ni", "N", "N", "N", "Ga", "Ga", "N", "Ga", "Ga", "N", "Ga", "Ga", "N", "Ga", "Ga", "N", "N", "N", "Ga", "N", "Ga", "N", "N", "Ga", "Ga", "N", "N", "Ga", "N", "Ga", "N", "Ga", "Ga", "Ga", "N", "Ga", "N", "Ga", "N", "Ga", "N", "Ga", "N", "Ga", "N", "Ga", "N", "Ga", "N", "Ga", "N", "Ga", "N", "Ga", "N", "Ga", "N", "Ga", "N", "Ga", "N", "Ga", "N", "Ga", "N", "Ga", "N", "Ga", "N", "Ga", "N", "Ga", "N", "Ga", "N", "Ga", "N", "Ga", "N", "Ga", "N", "Ga", "N", "Ga", "N", "Ga", "N", "Ga", "N", "Ga", "N", "Ga", "N", "Ga", "N", "Ga", "N", "Ga", "Ga", "N", "Ga", "N", "Ga", "N", "N", "Ga", "Ga", "N", "N", "Ga", "N", "Ga", "N", "N", "N", "Ga", "Ga", "N", "Ga", "Ga", "N", "Ga", "Ga", "N", "Ga", "Ga", "N", "N", "N", "Ni", "Ni", "Ni", "Ni", "Sb", "Sb", "Sb", "Sb", "Sb", "Ni", "Ni", "Ni", "Ni", "Ni", "Sb", "Sb", "Sb", "Sb", "Sb", "Ni", "Ni", "Ni", "Ni", "Ni", "Sb", "Sb", "Sb", "Sb", "Sb", "Ni", "Ni", "Ni", "Ni", "Ni", "Sb", "Sb", "Sb", "Sb", "Sb", "Ni", "Ni", "Ni", "Ni", "Ni", "Sb", "Sb", "Sb", "Sb", "Sb"], "cartesian_positions_angstrom": [[-4.884, -1.621, -14.39], [-8.072, -7.926, -14.384], [-4.844, -5.799, -14.323], [-1.594, -3.776, -14.314], [-4.844, -10.006, -14.394], [-2.674, -1.602, -13.149], [-5.896, -8.071, -13.112], [-9.039, -9.995, -12.964], [-2.588, -5.695, -12.862], [-5.782, -3.942, -12.728], [-4.807, -6.262, -11.906], [-4.83, -1.726, -11.928], [-8.068, -7.911, -11.887], [-1.65, -3.386, -11.774], [-1.589, -2.069, -10.167], [-4.784, -7.041, -10.087], [-7.969, -7.144, -10.112], [-4.788, 0.018, -10.134], [-7.958, -5.181, -10.116], [-4.788, -1.912, -10.019], [-1.585, -0.178, -9.965], [-4.777, -5.145, -9.888], [-6.349, -9.738, -9.261], [-6.362, -7.755, -9.269], [-3.206, -7.752, -9.264], [-3.214, -9.737, -9.23], [-3.194, -2.596, -9.209], [-6.375, -2.601, -9.198], [-3.159, -4.525, -9.12], [-6.396, -4.53, -9.11], [-6.375, -7.165, -7.373], [-3.192, 0.0, -7.356], [-3.19, -7.161, -7.371], [-6.374, 0.0, -7.346], [-3.182, -1.945, -7.354], [-6.384, -1.945, -7.346], [-3.178, -5.208, -7.306], [-6.385, -5.212, -7.3], [-7.969, -9.744, -6.455], [-4.785, -9.745, -6.449], [-7.971, -7.787, -6.456], [-4.781, -4.551, -6.417], [-4.783, -7.788, -6.45], [-1.594, -4.552, -6.404], [-4.782, -2.593, -6.441], [-1.595, -2.595, -6.431], [-1.594, -5.2, -4.579], [-7.971, -7.156, -4.606], [-4.782, -5.197, -4.585], [-4.783, -7.153, -4.604], [-7.97, -10.387, -4.598], [-4.782, -1.953, -4.601], [-4.784, -10.387, -4.598], [-1.595, -1.952, -4.595], [-3.188, -7.789, -3.682], [-3.188, -9.746, -3.682], [-6.377, -7.789, -3.682], [-6.377, -9.746, -3.682], [-6.377, -2.595, -3.682], [-6.377, -4.552, -3.682], [-3.188, -2.595, -3.682], [-3.188, -4.552, -3.682], [-6.377, -5.192, -1.841], [-6.377, -7.148, -1.841], [-3.188, -5.192, -1.841], [-3.188, -7.148, -1.841], [-6.377, -10.386, -1.841], [-3.188, -1.955, -1.841], [-3.188, -10.386, -1.841], [-6.377, -1.955, -1.841], [-7.971, -7.789, -0.92], [-7.971, -9.746, -0.92], [-4.783, -7.789, -0.92], [-4.783, -9.746, -0.92], [-4.783, -2.595, -0.92], [-4.783, -4.552, -0.92], [-1.594, -2.595, -0.92], [-1.594, -4.552, -0.92], [-4.783, -5.192, 0.92], [-4.783, -7.148, 0.92], [-1.594, -5.192, 0.92], [-7.971, -7.148, 0.92], [-4.783, -10.386, 0.92], [-1.594, -1.955, 0.92], [-7.971, -10.386, 0.92], [-4.783, -1.955, 0.92], [-6.377, -7.789, 1.841], [-6.377, -9.746, 1.841], [-3.188, -7.789, 1.841], [-3.188, -9.746, 1.841], [-3.188, -2.595, 1.841], [-3.188, -4.552, 1.841], [-6.377, -2.595, 1.841], [-6.377, -4.552, 1.841], [-3.188, -5.192, 3.682], [-3.188, -7.148, 3.682], [-6.377, -5.192, 3.682], [-6.377, -7.148, 3.682], [-3.188, -10.386, 3.682], [-6.377, -1.955, 3.682], [-6.377, -10.386, 3.682], [-3.188, -1.955, 3.682], [-4.784, -7.789, 4.597], [-4.783, -9.742, 4.599], [-7.97, -7.789, 4.597], [-7.97, -9.741, 4.592], [-1.595, -2.598, 4.584], [-1.594, -4.554, 4.602], [-4.782, -2.602, 4.577], [-4.782, -4.557, 4.604], [-4.781, 0.005, 6.428], [-1.594, 0.007, 6.438], [-4.783, -1.952, 6.401], [-7.971, -5.188, 6.447], [-1.595, -1.95, 6.414], [-4.782, -5.187, 6.453], [-7.968, -7.144, 6.446], [-4.784, -7.144, 6.453], [-6.368, -2.611, 7.297], [-3.199, -2.607, 7.301], [-3.18, -9.731, 7.34], [-6.383, -9.732, 7.348], [-3.19, -7.786, 7.342], [-3.187, -4.56, 7.366], [-6.374, -7.787, 7.353], [-6.378, -4.564, 7.367], [-6.357, -1.925, 9.104], [-3.218, -1.921, 9.113], [-6.376, 0.002, 9.19], [-3.182, 0.008, 9.203], [-3.161, -7.131, 9.224], [-3.17, -5.147, 9.26], [-6.392, -5.151, 9.263], [-6.404, -7.134, 9.256], [-1.601, -2.538, 9.882], [-7.981, -7.96, 9.962], [-4.775, -9.695, 10.007], [-4.795, -2.574, 10.11], [-4.775, -7.766, 10.124], [-1.591, -4.436, 10.078], [-4.785, -4.537, 10.105], [-7.974, -9.852, 10.161], [-4.733, -0.778, 11.77], [-4.692, -5.293, 11.881], [-4.72, -9.5, 11.912], [-1.559, -3.653, 11.895], [-0.6, -1.333, 12.718], [-3.777, -3.088, 12.855], [-3.711, -7.384, 12.948], [-6.858, -5.475, 13.098], [-6.877, -9.394, 13.133], [-7.906, -7.417, 14.37], [-4.773, -1.178, 14.293], [-1.521, -3.199, 14.313], [-4.677, -5.326, 14.37], [-4.676, -9.411, 14.376], [-5.666, -7.393, 15.647], [-2.465, -5.312, 15.59], [-5.674, -3.248, 15.555], [-2.49, -1.142, 15.515], [-8.854, -9.494, 15.615], [-4.707, -9.528, 16.92], [-7.9, -7.411, 16.949], [-4.701, -5.323, 16.911], [-1.497, -3.262, 16.879], [-4.661, -1.167, 16.884], [-3.734, -7.41, 18.205], [-6.922, -5.332, 18.202], [-3.73, -3.246, 18.167], [-0.536, -1.18, 18.167], [-6.924, -9.482, 18.214], [-4.686, -9.459, 19.498], [-7.877, -7.405, 19.518], [-4.701, -5.317, 19.481], [-1.516, -3.234, 19.451], [-4.717, -1.175, 19.481], [-5.664, -7.381, 20.812], [-2.477, -5.299, 20.765], [-5.667, -3.222, 20.77], [-2.479, -1.148, 20.753], [-8.866, -9.451, 20.808], [-4.723, -9.459, 22.096], [-7.925, -7.367, 22.089], [-4.682, -5.309, 22.056], [-1.504, -3.205, 22.02], [-4.702, -1.107, 22.061], [-3.718, -7.358, 23.464], [-6.919, -5.319, 23.355], [-3.734, -3.217, 23.326], [-0.56, -1.137, 23.381], [-6.915, -9.468, 23.426]]}}], "notes_on_the_results": {"notes": ["the search could add or remove atoms at the chemical potentials given, as if from a reservoir, and the interface energy includes what that gained; had the two crystals been their only source, with pure elements left over, the same cells would give 1.81 J/m², or less if those elements reacted in turn"]}, "run_times": ["structure search with the learned potential PET-MAD (191 atoms): 1,069 s on 16 vCPUs (AMD EPYC).", "r²SCAN relaxation in our DFT code (191 atoms): 264 s on 16 vCPUs (AMD EPYC).", "r²SCAN single point in our DFT code (191 atoms): 445 s on 60 vCPUs (Intel Xeon)."]}